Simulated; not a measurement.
{"series": "ZrSSe (S–Zr–Se from the bottom) on one layer, parallel, on a common lattice", "what_changes": "the lower layer", "about": "These values are gathered from the members' own records, and the series may have further members that aren't given here. A pair of members is compared in the methods that have both. The methods disagree on it if two put it in opposite orders, each by more than any stated margin, and it's otherwise too close to tell if one is within that margin. Signs are counted likewise. A percentage is null where the mean size is within the margin. Agreement between methods doesn't show that they're right.", "quantities": [{"quantity": "the size of the change in the potential's step between the two hollow stackings, in mV", "methods_and_checks": ["Plane-wave PAW DFT in VASP, for free-standing layers with static nuclei, each in its method's own structure. Any values in HSE06 or the RPA are instead single points on the r²SCAN+rVV10 structures. Each layer's type of structure is assumed, and it may never have been made in that form. r²SCAN+rVV10's steps are 10% off measured ones in bilayers and 20% in thicker stacks, for BN and dichalcogenides. It puts MoS₂'s above those of WS₂, MoSe₂ and WSe₂, where the one study of all four puts it lowest. Barriers, binding energies and gaps weren't checked against measurements, and the one wall's width that was is 51% too large. "], "members": [{"member": "GaSe", "r²SCAN+rVV10": 35.4, "LDA": 74.5, "HSE06-D3(BJ)": 23.4}, {"member": "HfSe₂", "note": "In rev-vdW-DF2 with spin–orbit coupling and LDA a gap is under 0.15 eV, or closed. So small a gap is rough, since the k-mesh and the smearing can move it by a few hundredths of an eV or more. Its own record lists a doubt.", "r²SCAN+rVV10": 39.7, "LDA": 57.4, "HSE06-D3(BJ)": 39.7}, {"member": "PtSe₂", "r²SCAN+rVV10": 92.5, "LDA": 168.4, "HSE06-D3(BJ)": 103.0}, {"member": "SnSe₂", "r²SCAN+rVV10": 14.4, "LDA": 36.0, "HSE06-D3(BJ)": 1.6}, {"member": "SnS₂", "r²SCAN+rVV10": 15.4, "LDA": 25.3, "HSE06-D3(BJ)": 5.6}, {"member": "ZrSSe (S–Zr–Se from the bottom)", "r²SCAN+rVV10": 51.4, "LDA": 79.9, "HSE06-D3(BJ)": 50.8}, {"member": "ZrSe₂", "note": "In rev-vdW-DF2 with spin–orbit coupling and LDA a gap is under 0.15 eV, or closed. So small a gap is rough, since the k-mesh and the smearing can move it by a few hundredths of an eV or more. Its own record lists a doubt.", "r²SCAN+rVV10": 59.9, "LDA": 92.9, "HSE06-D3(BJ)": 57.6}, {"member": "ZrS₂", "r²SCAN+rVV10": 6.3, "LDA": 8.1, "HSE06-D3(BJ)": 6.3}], "agreement": {"margin": 1.0, "all methods": {"on_each_member's_sign": {"agree": 8, "disagree": 0}, "on_each_pair's_order": {"agree": 24, "disagree": 3, "too_close_to_tell": 1}}, "LDA against r²SCAN+rVV10": {"on_each_member's_sign": {"agree": 8, "disagree": 0}, "on_each_pair's_order": {"agree": 26, "disagree": 1, "too_close_to_tell": 1}, "mean_difference": 28.4, "mean_absolute_difference_as_percent_of_the_mean_size": 72.2, "mean_absolute_difference_in_changes_between_members_as_percent_of_their_mean_size": 76.1}, "HSE06-D3(BJ) against r²SCAN+rVV10": {"on_each_member's_sign": {"agree": 8, "disagree": 0}, "on_each_pair's_order": {"agree": 25, "disagree": 1, "too_close_to_tell": 2}, "mean_difference": -3.38, "mean_absolute_difference_as_percent_of_the_mean_size": 15.2, "mean_absolute_difference_in_changes_between_members_as_percent_of_their_mean_size": 27.0}}}, {"quantity": "the barrier to sliding out of the lower hollow, in meV per cell"}, {"quantity": "the binding energy, in meV/Å²"}, {"quantity": "the spacing in the lower hollow, in Å", "methods_and_checks": ["Plane-wave PAW DFT in VASP, for free-standing layers with static nuclei, each in its method's own structure. Any values in HSE06 or the RPA are instead single points on the r²SCAN+rVV10 structures. Each layer's type of structure is assumed, and it may never have been made in that form. r²SCAN+rVV10's steps are 10% off measured ones in bilayers and 20% in thicker stacks, for BN and dichalcogenides. It puts MoS₂'s above those of WS₂, MoSe₂ and WSe₂, where the one study of all four puts it lowest. Barriers, binding energies and gaps weren't checked against measurements, and the one wall's width that was is 51% too large. "], "members": [{"member": "GaSe", "r²SCAN+rVV10": 3.151, "LDA": 2.94}, {"member": "HfSe₂", "note": "In rev-vdW-DF2 with spin–orbit coupling and LDA a gap is under 0.15 eV, or closed. So small a gap is rough, since the k-mesh and the smearing can move it by a few hundredths of an eV or more. Its own record lists a doubt.", "r²SCAN+rVV10": 3.059, "LDA": 2.817}, {"member": "PtSe₂", "r²SCAN+rVV10": 2.988, "LDA": 2.709}, {"member": "SnSe₂", "r²SCAN+rVV10": 3.09, "LDA": 2.845}, {"member": "SnS₂", "r²SCAN+rVV10": 3.011, "LDA": 2.758}, {"member": "ZrSSe (Se–Zr–S from the bottom)", "r²SCAN+rVV10": 3.008, "LDA": 2.782}, {"member": "ZrSSe (S–Zr–Se from the bottom)", "r²SCAN+rVV10": 3.05, "LDA": 2.792}, {"member": "ZrSe₂", "note": "In rev-vdW-DF2 with spin–orbit coupling and LDA a gap is under 0.15 eV, or closed. So small a gap is rough, since the k-mesh and the smearing can move it by a few hundredths of an eV or more. Its own record lists a doubt.", "r²SCAN+rVV10": 3.047, "LDA": 2.798}, {"member": "ZrS₂", "r²SCAN+rVV10": 3.005, "LDA": 2.766}], "agreement": {"margin": 0.005, "all methods": {"on_each_member's_sign": {"agree": 9, "disagree": 0}, "on_each_pair's_order": {"agree": 32, "disagree": 1, "too_close_to_tell": 3}}, "LDA against r²SCAN+rVV10": {"on_each_member's_sign": {"agree": 9, "disagree": 0}, "on_each_pair's_order": {"agree": 32, "disagree": 1, "too_close_to_tell": 3}, "mean_difference": -0.245, "mean_absolute_difference_as_percent_of_the_mean_size": 8.0, "mean_absolute_difference_in_changes_between_members_as_percent_of_their_mean_size": 38.5}}}, {"quantity": "the gap in the hollow that is lower in r²SCAN+rVV10, in eV", "methods_and_checks": ["Plane-wave PAW DFT in VASP, for free-standing layers with static nuclei, each in its method's own structure. Any values in HSE06 or the RPA are instead single points on the r²SCAN+rVV10 structures. Each layer's type of structure is assumed, and it may never have been made in that form. r²SCAN+rVV10's steps are 10% off measured ones in bilayers and 20% in thicker stacks, for BN and dichalcogenides. It puts MoS₂'s above those of WS₂, MoSe₂ and WSe₂, where the one study of all four puts it lowest. Barriers, binding energies and gaps weren't checked against measurements, and the one wall's width that was is 51% too large. "], "members": [{"member": "GaSe", "r²SCAN+rVV10": 0.864, "LDA": 0.547, "HSE06": 1.274}, {"member": "HfSe₂", "note": "In rev-vdW-DF2 with spin–orbit coupling and LDA a gap is under 0.15 eV, or closed. So small a gap is rough, since the k-mesh and the smearing can move it by a few hundredths of an eV or more. Its own record lists a doubt.", "r²SCAN+rVV10": 0.751, "LDA": 0.143, "HSE06": 1.114}, {"member": "PtSe₂", "r²SCAN+rVV10": 0.725, "LDA": 0.283, "HSE06": 1.073}, {"member": "SnSe₂", "r²SCAN+rVV10": 0.973, "LDA": 0.431, "HSE06": 1.34}, {"member": "SnS₂", "r²SCAN+rVV10": 0.808, "LDA": 0.277, "HSE06": 1.22}, {"member": "ZrSSe (Se–Zr–S from the bottom)", "r²SCAN+rVV10": 0.989, "LDA": 0.376, "HSE06": 1.398}, {"member": "ZrSSe (S–Zr–Se from the bottom)", "r²SCAN+rVV10": 0.98, "LDA": 0.382, "HSE06": 1.391}, {"member": "ZrSe₂", "note": "In rev-vdW-DF2 with spin–orbit coupling and LDA a gap is under 0.15 eV, or closed. So small a gap is rough, since the k-mesh and the smearing can move it by a few hundredths of an eV or more. Its own record lists a doubt.", "r²SCAN+rVV10": 0.713, "LDA": 0.113, "HSE06": 1.068}, {"member": "ZrS₂", "r²SCAN+rVV10": 0.879, "LDA": 0.286, "HSE06": 1.293}]}]}